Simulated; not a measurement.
{"step": "Ir(CH2CHCH2)* + O* → Ir(CH2CHCH)* + OH*", "face": "Ir(211)", "about": "Part of a network of reactions for the thermal atomic layer deposition of Ir on itself. The slab was cut from the crystal at rev-vdW-DF2's lattice (a = 3.859 Å), and is 8.5 Å thick, with its lowest 50% of atoms held. It has (111) terraces three atoms wide, between (100) steps. In rev-vdW-DF2's tests of this slab with Cl, CO and an adatom, a finer k-mesh than the energies' moved an energy of adsorption by up to 0.008 eV (0.4%), a wider cell (where the site was the same) by 0.009 eV (0.5%), and more held layers by 0.02 eV (1.2%), where the percentages are of those energies' mean size.", "method": "Plane-wave PAW DFT in our DFT code. rev-vdW-DF2 made the structures and vibrations, from starts that learned potentials proposed, and r²SCAN+rVV10, optB88-vdW and RPBE are single points on those structures. optB88-vdW is close kin to rev-vdW-DF2, so their agreement shows little, and RPBE has no dispersion, so it binds large fragments too weakly. A star marks what is adsorbed. Each fragment is alone in its cell on a clean face, where a film that grows is crowded and rough. Energies are electronic, with no zero-point energy unless they say so. The slab is Ir72, with its lowest 36 atoms held, in a cell of 1.09 nm² by 25 Å, with a dipole correction. Its k-mesh is 2×2 shifted for structures and 3×3 shifted for energies, which are extrapolated from a Gaussian smearing of 0.2 eV. Each energy had a search for lower electronic states. rev-vdW-DF2's also tested for a magnet, and the other methods have spin only where it found one. Wavenumbers are with the slab held still, so by the reduced mass the stretch of a bond to one of its atoms is too low, by up to about half where that atom is much the lighter. Reactants and products are each at their lowest found, and apart, from runs that aren't among those timed here. Atoms count as bonded within 1.22 times the sum of their covalent radii plus 0.1 Å, and hollows of different stacking aren't told apart.", "search": "The learned potential PET-MAD began 18 scans and 40 guesses with the bonds half made, and refined the lowest, which it also tried at 24 other places. Another learned potential climbed from 32 copies of the lowest tops. DFT tried 3 of the lowest paths, and a lower one may exist. Moves between sites and conformers are taken to be faster than the step. One calculator jumped between all these structures, which is the likely cause of any warning on its trajectory's energy.", "known_errors": ["Against 15 barriers of small molecules on Ru, Rh, Ir and NiAl, derived from measurements (three are those of functionals that match molecular beams, one of them RPBE), the mean absolute error was 0.41 eV (46% of the mean size) in rev-vdW-DF2, 0.50 (55%) in r²SCAN+rVV10, 0.35 (39%) in optB88-vdW and 0.16 (18%) in RPBE. On average rev-vdW-DF2 put the 7 from the gas 0.56 eV (77%) too low, the 5 splittings on the surface 0.29 eV (31%) too low and the 3 recombinations 0.28 eV (22%) too high. In rev-vdW-DF2, 29 differences between them of over 0.2 eV (0.87 on average) were 58% off, and 86% had the right sign. So rev-vdW-DF2 missed our pass mark (0.2 eV and 25%, with differences under 50% off and 85% right in sign). RPBE met it. Trends between faces are barely tested. No measured case had a halogen, a precursor or a large ligand, or was on Mo or a silicide.", "In all 26 whole reactions that were checked against tabulated enthalpies (of metal halides, carbonyls and RuO₄), all four methods put the way from the gaseous precursor to the film too far uphill, by a mean 1.6 to 1.9 eV a molecule (47% to 57% of the mean size). Their spread doesn't show this error, and how it's shared among the steps is unknown.", "A random 162 steps were searched again on PET-MAD alone, about three times as hard and from another seed. In rev-vdW-DF2 its top was over 0.1 eV lower (about 14% of a typical barrier) in 24, and that much higher in 11. Only 10 of the lower ones were converged saddles that lead to the products, and those were at most 0.5 eV lower.", "As a test of the program alone, VASP made r²SCAN+rVV10 single points on the same structures for 1099 steps of smaller fragments without spin. Its barriers differed from our DFT code's by a mean 0.004 eV (0.6% of their mean size), and by at most 0.03."], "outcome": "The top is a saddle that was converged on DFT's forces, with a negative curvature along its mode. DFT relaxations from its two sides gave the structures before and after it. Those could stop at 0.05 eV/Å, so either may be a shelf and no true minimum.", "top_above_the_reactants_eV": {"rev-vdW-DF2": 1.4, "r²SCAN+rVV10": 1.45, "optB88-vdW": 1.48, "RPBE": 1.6, "range": "0.20 eV, 13% of their mean size (0.08 eV without RPBE)"}, "reaction_energy_eV": {"rev-vdW-DF2": -0.04, "r²SCAN+rVV10": -0.09, "optB88-vdW": 0.0, "RPBE": 0.11, "range": "0.20 eV, of values near zero (0.09 eV without RPBE)", "signs": "differ, but only by RPBE's"}, "rates": {"about": "By transition-state theory, at kT/h over the highest in free energy of the top and the two sides, with no tunnelling, diffusion or count of equivalent paths. Where two fragments meet, a constant is per site, and is to be multiplied by both coverages. The adsorbate's atoms vibrate harmonically on a rigid slab, with imaginary modes and those under 50 cm⁻¹ raised to that, which understates the entropy of what is loosely bound.", "°C": [200, 300, 400], "forward": {"rev-vdW-DF2_zero_point_change_to_the_top_eV": -0.15, "rev-vdW-DF2_prefactor_over_the_top_at_300_°C_per_s": "3.1e+12", "log10_rate_constant_per_s": {"rev-vdW-DF2": [-1.0, 1.4, 3.1], "r²SCAN+rVV10": [-1.4, 1.0, 2.8], "optB88-vdW": [-1.8, 0.7, 2.5], "RPBE": [-3.1, -0.3, 1.6], "range": [2.1, 1.7, 1.5], "range_without_RPBE": [0.8, 0.7, 0.6]}}, "backward": {"rev-vdW-DF2_zero_point_change_to_the_top_eV": -0.12, "rev-vdW-DF2_prefactor_over_the_top_at_300_°C_per_s": "3.5e+12", "log10_rate_constant_per_s": {"rev-vdW-DF2": [-1.6, 0.9, 2.6], "r²SCAN+rVV10": [-2.6, 0.1, 1.9], "optB88-vdW": [-2.0, 0.6, 2.4], "RPBE": [-2.1, 0.5, 2.3], "range": [1.0, 0.8, 0.7], "range_without_RPBE": [1.0, 0.8, 0.7]}}}, "in_rev-vdW-DF2": {"apart": {"Ir(CH2CHCH2)*": "Ir to 5 Ir; C to 1 Ir", "O*": "O to 2 Ir", "Ir(CH2CHCH)*": "Ir to 5 Ir; C to 2 Ir", "OH*": "O to 2 Ir"}, "along_the_path": {"before": {"eV_against_the_top_on_the_structures_mesh": -1.12, "parting_C2–H3_Å": 1.09, "forming_H3–O10_Å": 2.56, "bonded": "Ir to 5 Ir; O to 2 Ir"}, "top": {"eV_against_the_top_on_the_structures_mesh": 0.0, "parting_C2–H3_Å": 1.36, "forming_H3–O10_Å": 1.24, "bonded": "Ir to 5 Ir; C to 1 Ir; O to 2 Ir"}, "after": {"eV_against_the_top_on_the_structures_mesh": -0.63, "parting_C2–H3_Å": 2.5, "forming_H3–O10_Å": 0.98, "bonded": "Ir to 5 Ir; C to 1 Ir; O to 2 Ir"}}, "at_the_top": {"bonds_to_the_slab_Å": {"Ir1–Ir(s)": [2.59, 2.6, 2.6, 2.61, 2.75], "C2–Ir(s)": [2.26], "O10–Ir(s)": [2.03, 2.04]}, "own_bonds_Å": {"Ir1–C2": 2.21, "C2–H3": 1.36, "Ir1–C5": 2.13, "C2–C5": 1.45, "Ir1–C7": 2.18, "C5–C7": 1.43, "H3–O10": 1.24}, "bader_charge_e": -0.58, "bader_charges_e": {"Ir1": 0.2, "C2": -0.37, "C5": -0.08, "C7": -0.11, "O10": -0.85}, "work_function_eV": {"clean": 5.53, "with_it": 5.06}, "d_band_centre_of_the_bonded_atoms_when_clean_eV": -2.05, "largest_move_of_a_slab_atom_Å": 0.17, "wavenumbers_cm-1": "1418i 76 107 110 134 170 208 308 320 376 483 492 546 580 729 775 894 918 927 1051 1136 1161 1186 1273 1356 1435 2943 3015 3035 3113", "structure_Å": "Ir1 0.00 0.00 0.79; C2 1.16 1.66 1.68; H3 2.14 2.60 1.75; H4 0.31 2.23 2.08; C5 1.45 0.38 2.31; H6 2.42 -0.10 2.15; C7 0.36 -0.33 2.91; H8 -0.44 0.22 3.41; H9 0.53 -1.35 3.27; O10 2.91 3.55 1.54; Ir(s) -0.96 1.08 -1.36; Ir(s) 1.23 -0.72 -1.39; Ir(s) 1.51 1.86 -0.55; Ir(s) -2.38 -0.73 0.04; Ir(s) -0.24 -2.48 0.03; Ir(s) 1.86 4.49 0.07; Ir(s) 4.02 2.71 0.07"}}, "run_times": ["a search for a fragment's poses with the learned potential PET-MAD (81 atoms): 958 s on 16 vCPUs (Intel Xeon).", "a search for a step's saddles with the learned potential PET-MAD (82 atoms): 783 s on 16 vCPUs (Intel Xeon).", "rev-vdW-DF2 search for a saddle and its ends in our DFT code, with the learned potential PET-MAD choosing the steps (82 atoms): 863 s on 16 vCPUs (AMD EPYC).", "rev-vdW-DF2 relaxation of a slab in our DFT code (72 atoms): 37 s on 16 vCPUs (AMD EPYC).", "rev-vdW-DF2 single point on a slab in our DFT code, with a search for lower electronic states, 3 runs (72 to 82 atoms): 23 to 848 s each on 16 vCPUs (AMD EPYC, Intel Xeon).", "r²SCAN+rVV10 single point on a slab in our DFT code, with a search for lower electronic states, 2 runs (72 to 82 atoms): 120 to 577 s each on 16 vCPUs (AMD EPYC, Intel Xeon).", "optB88-vdW single point on a slab in our DFT code, with a search for lower electronic states, 2 runs (72 to 82 atoms): 48 to 63 s each on 16 vCPUs (AMD EPYC).", "RPBE single point on a slab in our DFT code, with a search for lower electronic states, 2 runs (72 to 82 atoms): 37 to 52 s each on 16 vCPUs (AMD EPYC).", "searches for saddles and their ends with a learned potential, and not DFT (82 atoms): 19 s on one shared H100.", "rev-vdW-DF2 force constants of an adsorbate by finite differences in our DFT code, 2 runs (82 atoms): 688 to 950 s each on 16 vCPUs (AMD EPYC)."]}